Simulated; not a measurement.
{"film": "amorphous In–Zn oxide (In:Zn = 1:2)", "defect": "one added H", "method": "Plane-wave PAW DFT in VASP 6.6.1, with the potentials In_d, Ga_d_GW, Zn, O and H, at 450 eV, in a periodic amorphous cell of about 72 metal atoms, made self-consistent at the one k-point (¼, ¼, ¼). Each run begins with a rough one in PBEsol, which in a charged cell gives a BRMIX warning, as it starts from neutral atoms. Every run is a single point at a structure that r²SCAN relaxed in our DFT code, in a cell that a learned potential had quenched. A defect's structure is a minimum from a search about one site. It needn't be the lowest there, nor its charge the stable one. The cell has one defect for about 100 O, and a uniform background cancels any charge. Its O are matched to the perfect film's by the least movement, which also names any vacant site, and a distance from the defect is from the nearest of that site and its H. r²SCAN and LAK are meta-GGAs, and HSE06 is a screened hybrid. A quadrupole coupling, as NMR sees it, is C_Q = eQV_zz/h, where V_zz is the largest principal value in size of the electric field gradient at the nucleus, with the atoms at rest and no spin. η is that tensor's asymmetry, from 0 to 1, and near 1 the sign of C_Q means little. Q is 2.85783 for ²H, −25.58 for ¹⁷O, 772 for ¹¹⁵In, 107 for ⁷¹Ga and 122 for ⁶⁷Zn, in mb (Pyykkö, Mol. Phys. 116, 1328, 2018), the last good to 8%. The cores are frozen, so their polarisation is left out. The atoms described are any H, any hydroxyl's O, the nearest metal to any H on metal and, where electrons are trapped, the nearby metal or pair of metals whose spheres gain most s electrons in r²SCAN. Beside an H, those must also match the metals that hold the electrons in our DFT code. If that leaves no O or no metal, the most changed one is added, which is that within 4 Å whose 1s level the defect moves most, up or down. In, Ga and Zn count as bonded to O within 2.65, 2.35 and 2.5 Å, and to H within 2.45, 2.2 and 2.25, and H to O within 1.3.", "film's_making": "The film is modelled by 7 cubic, periodic and stoichiometric cells of 156 atoms, with no surface and no hydrogen of their own. A learned potential cooled each from a melt, at 10 K/ps from 1,900 to 700 K, at no pressure. 1 more of this film's cells was dropped for beginning to crystallise. r²SCAN relaxed the cells to zero pressure, though a cube keeps a shear stress of about 1 GPa, and aged them: it put a vacancy (neutral, and +2) or a proton at each O, or a hydride beside each metal atom, relaxed, undid that and relaxed again, and kept any form that was over 0.04 eV lower with no O–O or metal–metal bond. A wider search can still find lower ones. A sputtered or ALD film isn't made so, and its structure may differ.", "known_errors": "Against PySCF's r²SCAN with all electrons in 11 small molecules, the gradients at In, Ga and Zn were on average 10 to 12% too small with the usual potentials, and 2 to 4% with semicore ones, which free the next s and p shells. With either they were about 4% too small at O, and 3% too large at H. In four cells of amorphous InGaZnO₄, semicore potentials raised In's by 10%, Ga's by 9% and Zn's by 4%. No value here is corrected for that. In five defects' cells with the usual potentials, a cutoff of 600 eV or four k-points moved an element's in r²SCAN by under 1% on average. No larger cell was tried, and no second code has repeated a film.", "lab_check": "Against seven measured couplings of Zn, Ga and O in crystalline oxides and hydroxides, r²SCAN's median miss was 20%, which misses our bar of 15%, LAK's 20% and HSE06's 18%. r²SCAN's were 20 to 26% too small at three Ga, 43% at the one Zn, and up to 17% too large at three O. With semicore potentials, which we tried afterwards, its median miss was 18%. We found none at In or H, or in a film.", "series": "Quadrupole couplings: added H atoms in amorphous In–Zn oxide (In:Zn = 1:2)", "cell": {"name": "cell 2, site 94", "atoms_with_no_defect": "In24 Zn48 O84", "side_Å": 12.53, "film's_density_g/cm³": 6.17}, "charge": "−1", "hydrogen_is": "H on metal", "atoms_within_4_Å_of_the_defect_or_described_below,_by_their_numbers_in_this_cell,_xyz_in_Å": "H 156: 0.00 0.00 0.00; Zn 34: -0.99 -0.76 -1.05; Zn 39: 0.17 1.83 -0.07; Zn 66: 2.26 -0.39 -0.37; O 73: -1.65 1.77 0.78; O 107: 1.91 1.30 -1.35; O 86: 1.36 -2.02 -1.40; O 88: 2.31 -0.40 1.65; O 146: -0.50 -0.53 -2.93; O 79: -0.84 2.26 -1.86; O 94: -1.62 -2.51 -0.57; Zn 26: -1.95 0.56 2.35; In 0: 0.65 1.19 -3.04; O 116: -2.87 -0.27 -1.73; Zn 28: 0.17 -3.38 -0.56; In 1: -2.86 1.66 -1.00; O 84: -0.41 0.37 3.45; Zn 67: 2.01 -2.32 1.77; O 113: 1.11 3.32 0.70; O 99: -3.24 -0.68 1.79; Zn 69: 0.87 -1.80 -3.38; In 23: -2.81 -2.61 1.13", "about_this_form": ["This form came from a search for H on metal, which usually isn't the lowest at this charge: in r²SCAN a hydroxyl beside a metal–metal bond is often lower.", "The film doesn't go back once this defect is undone, so its changes include a lasting rearrangement."], "nuclei": [{"nucleus": "²H of atom 156", "is": "an H on metal", "neighbours_(and_how_many_O_each_metal_has)": "Zn at 1.63 Å (3 O), Zn at 1.84 Å (4 O); nearest O at 2.54 and 2.68 Å", "C_Q_MHz": {"r²SCAN": 0.052, "LAK": 0.053, "HSE06": 0.054}, "η": {"r²SCAN": 0.34, "LAK": 0.35, "HSE06": 0.35}}, {"nucleus": "¹⁷O of atom 73", "is": "the most changed O within 4 Å", "neighbours_(and_how_many_O_each_metal_has)": "Zn at 1.99 Å (5 O), Zn at 2.00 Å (4 O), Zn at 2.01 Å (4 O), In at 2.15 Å (5 O)", "from_the_defect_Å": 2.54, "in_the_perfect_film": "Zn at 1.94 Å (4 O), Zn at 1.95 Å (4 O), Zn at 2.07 Å (4 O), In at 2.17 Å (5 O)", "moved_from_there_Å": 1.05, "in_the_perfect_film_in_r²SCAN": {"C_Q_MHz": 1.52, "η": 0.27}, "C_Q_MHz": {"r²SCAN": -2.03, "LAK": -1.92, "HSE06": -2.18}, "η": {"r²SCAN": 0.85, "LAK": 0.81, "HSE06": 0.76}}, {"nucleus": "⁶⁷Zn of atom 34", "is": "the nearest metal to an H on metal", "neighbours": "O at 1.92, 1.96 and 2.06 Å; H at 1.63 Å; nearest metal Zn at 2.91 Å", "from_the_defect_Å": 1.63, "in_the_perfect_film": "O at 1.88, 1.89, 2.06 and 2.07 Å; nearest metal Zn at 2.71 Å", "moved_from_there_Å": 0.24, "in_the_perfect_film_in_r²SCAN": {"C_Q_MHz": -31.8, "η": 0.32}, "C_Q_MHz": {"r²SCAN": 24.0, "LAK": 24.5, "HSE06": 24.7}, "η": {"r²SCAN": 0.19, "LAK": 0.2, "HSE06": 0.22}}], "other_atoms_within_4_Å": {"columns": "the atom (and its neighbours), its distance from the defect in Å, C_Q in MHz in the perfect film in r²SCAN, the same here in r²SCAN, LAK and HSE06, and η here in r²SCAN", "rows": ["Zn 39 (4 O and 1 H, was 4 O) 1.84 28.3 20.1 20.5 20.4 0.71", "Zn 66 (4 O, was 5 O) 2.33 -10.6 17.7 18.2 17.9 0.69", "O 107 (In2Zn2) 2.68 2.44 3.00 2.84 3.20 0.51", "O 86 (Zn4) 2.81 -2.89 1.88 1.85 1.90 0.56", "O 88 (In2Zn2) 2.87 3.36 3.90 3.66 4.06 0.35", "O 146 (InZn3) 3.02 2.32 -1.54 -1.45 -1.67 0.63", "O 79 (In2Zn2) 3.05 1.77 2.51 2.33 2.67 0.70", "O 94 (InZn3) 3.05 -3.65 2.30 2.23 2.40 0.25", "Zn 26 (4 O) 3.10 26.3 29.5 30.1 30.1 0.74", "In 0 (5 O, was 6 O) 3.33 -153 88 86 96 0.65", "O 116 (InZn3) 3.36 -3.34 -3.43 -3.28 -3.57 0.47", "Zn 28 (4 O) 3.43 -10.4 12.1 12.4 12.4 0.80", "In 1 (5 O) 3.45 150 256 253 268 0.36", "O 84 (In2Zn2) 3.49 -2.02 -2.48 -2.25 -2.60 0.46", "Zn 67 (4 O) 3.54 25.0 24.3 24.6 25.1 0.60", "O 113 (InZn3) 3.57 -2.21 -2.17 2.07 -2.32 0.93", "O 99 (InZn2, was InZn3) 3.76 4.77 5.50 5.15 5.72 0.23", "Zn 69 (4 O) 3.92 -23.3 -22.8 -23.1 -23.7 0.37", "In 23 (5 O, was 6 O) 4.00 -158 175 172 184 0.12"]}, "run_times": ["r²SCAN ground state, with core levels and field gradients, in VASP, 2 runs (156 to 157 atoms): 500 to 508 s each on 16 vCPUs (AMD EPYC).", "LAK ground state, with core levels and field gradients, in VASP (157 atoms): 559 s on 16 vCPUs (AMD EPYC).", "HSE06 ground state, with core levels and field gradients, in VASP (157 atoms): 2,357 s on 16 vCPUs (AMD EPYC)."]}